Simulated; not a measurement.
{"formula": "Bi2(CO3)3", "space_group": "I2_13", "property": "vacancy", "of": {"defect": "C vacancy", "charge": 0}, "method": {"name": "r²SCAN supercell, relaxed in a fixed cell", "program": "dft", "known_error": "In 25 pure metals the vacancy's energy was 0.3 eV from the measured one on average and up to 1.1 eV off, and five vacancies other than O's in compounds with a gap were 0.2 to 1.1 eV too low; no alloy or metallic compound was checked, and of magnetic compounds only two oxides, whose O vacancies were 0.3 and 0.9 eV too high."}, "notes": ["Those differ slightly, which adds to the error of any difference between the runs, and can by itself fail a check.", "It is in a supercell of 112 atoms that repeats every 13.3 Å.", "In the compound the chemical potential of C is at most its element's, and wherever it is lower, the vacancy costs less by as much.", "Only the neutral defect was calculated, though in a crystal with a gap a charged one may cost less.", "The values leave out spin–orbit coupling.", "The remaining notes are on the crystal's structure and ground state.", "With spin–orbit coupling a gap in r²SCAN is usually too narrow, so it needn't be nearer the real one than the gap without."], "structure": {"cell": {"a": 9.42}, "sites": [["Bi", "8a", 0.0311, 0.0311, 0.0311], ["C", "12b", 0.3332, 0, 0.25], ["O", "12b", 0.4684, 0, 0.25], ["O", "24c", 0.0006, 0.1307, 0.2668]], "relaxed_in": "r²SCAN", "starting_structure": "a guess, made by putting other elements into another crystal's structure, and relaxing or resizing it with learned potentials"}, "values": {"formation_energy_with_its_atom_put_in_its_element_eV": 5.69, "the_same_with_no_atom_moved_eV": 10.15, "element_as": "graphite (space group P6_3/mmc)", "change_of_net_moment_muB": 2.0}, "ground_state": {"method": "r²SCAN", "program": "dft", "energy_above_hull_meV_per_atom": 0, "magnetic_order": "none"}, "notes_on_the_results": {"notes": ["Relaxing moves the nearest atoms: 3 O by 0.02 to 2.37 Å outwards. That counts only the distance from the site, and the whole move is up to 3.29 Å. The distances that shorten by 0.4 Å or more, to under 3.6 Å, are 1 O–O from 2.21 to 1.20 Å, 1 Bi–Bi from 4.17 to 3.56 Å, 1 Bi–O from 4.24 to 3.02 Å, 1 C–O from 5.07 to 2.91 Å, 1 C–O from 3.88 to 2.96 Å, 2 O–O from 3.56 to 2.95 Å and 14 more, which may include new bonds.", "The crystal's gap in r²SCAN is 4.38 eV, and the vacancy leaves 2.0 empty states in it, about 2.0 eV above the valence band.", "The vacancy is set against the supercell relaxed without it, which lies 0.04 eV under the undistorted crystal. A learned potential (PET-OMat) gave DFT its first guess. It also pushed the atoms around this vacancy to look for other minima, and the lowest that it reached in that way led DFT to a higher form. Four further starting structures for DFT had a new bond between two of the vacancy's anions, or one anion moved into the empty site. Those gave no clearly lower form. Each guess in which two O had paired was also relaxed with spin on them from its first step. That gave the lowest form. Such a search can miss a still lower form. Also relaxed: the same site from a starting structure with bonded anions, 0.52 eV higher (its largest move is O's 1.84 Å, its shortest new contact is O–O at 1.42 Å and its highest filled level lies about 0.9 eV above the valence band); the same site from its first guess, 0.52 eV higher (its largest move is O's 0.80 Å and its shortest new contact is O–O at 1.21 Å); the same site from a pushed guess, 0.69 eV higher (its largest move is O's 1.09 Å, its shortest new contact is O–O at 1.44 Å and its highest filled level lies about 1.2 eV above the valence band); the same site from the undistorted crystal, 1.04 eV higher. Part of that comparison is only on the relaxation's coarser k-points.", "The remaining notes are on the crystal's structure and ground state.", "Without spin–orbit coupling, a wide gap in r²SCAN of an oxide of Bi is typically within about 10% of the measured edge of absorption."]}, "run_times": {"this_property": ["The learned potential PET-OMat, relaxations of a supercell with a vacancy (111 atoms, 1 defect position): 5.5 min on 16 vCPUs (AMD EPYC).", "r²SCAN relaxation in a fixed cell, 9 runs (111 atoms, 4 k-points): from 57 s (13 steps) to 2.1 min (20 steps) on 16 vCPUs (AMD EPYC), summing to 12 min.", "r²SCAN single point, 21 runs (111 atoms): from 21 s (4 k-points) to 81 s (4 k-points, spin-polarised) on 16 vCPUs (AMD EPYC), summing to 13 min.", "r²SCAN single point, 2 runs (28 atoms): 10 s (16 k-points) and 12 s (32 k-points) on 4 vCPUs (AMD EPYC).", "r²SCAN relaxation in a fixed cell, 5 runs (4 k-points): from 55 s (111 atoms, spin-polarised, 2 steps) to 4.9 min (111 atoms, spin-polarised, 17 steps) on 16 vCPUs (Intel Xeon), summing to 14 min.", "r²SCAN single point, 4 runs: from 3.2 min to 8.2 min (both of those: 111 atoms, 4 k-points, spin-polarised) on 4 vCPUs (Intel Xeon), summing to 20 min.", "r²SCAN single point (111 atoms, 2×2×2 k-mesh, spin-polarised): 1.7 min on 16 vCPUs (Intel Xeon).", "r²SCAN single point (111 atoms, 4 k-points, spin-polarised): 4.2 min on 16 vCPUs (Intel Xeon).", "Together these used 15 vCPU-hours.", "Its runs, timed or not, include those on the perfect crystal, but not any shared ones behind its element's energy."]}}